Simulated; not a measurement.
{"formula": "Sr2ScMoO6", "space_group": "C2/m", "property": "orbital make-up of the electronic states", "method": {"name": "r²SCAN+U (U = 2.7 eV on Mo), with Löwdin's projections of the states", "program": "our DFT code", "known_error": "In our tests on eleven compounds of Cr to Ni, VASP's U, which acts on other orbitals than our DFT code's, gave the d states 1 to 9 points more of the valence edge, in one made the lowest empty state another band's, and moved the d states' centre up by up to 0.4 eV and the anion's p down by up to 0.6 in the five where those were compared, while another choice of orbitals often changes a share by 10 to 60% of itself."}, "notes": ["Our DFT code projects the states on free atoms' orbitals, made orthogonal by Löwdin's method, and our own script averages over energy, so counts and shares are approximate.", "A shell's centre is the mean energy of the middle 80% of its filled states, over all its element's atoms, and its marks are the means around their 10% and 90% points. Its count includes its share of the bonds, so a formally empty shell has one too.", "What a shell has below the lowest energy that is counted, as in the 2s bands of N, O and F, is left out, so its count can be short.", "Energies are from the valence-band top, and states are counted down to −12 eV. A shell may have gaps between its marks, so its centre is a mean and needn't be a level. Weight in a distant band can pull a mark far out, and the centre too.", "The U lowers the filled states of the shell that it acts on and raises the empty ones, so these figures depend on its size.", "The shares of the highest filled and the lowest empty state are means over any states that are degenerate with them. Those within 0.3 eV can differ, since a flatter band nearby can outweigh that state.", "The rest of the states lies in shells that aren't named, such as most elements' outer s, or in no orbital, as between the atoms. Most metals' empty p shells aren't projected on, so their neighbours' counts and shares take in part of that weight.", "The empty d shell of Sr is projected on for the shares, and not for the counts.", "The d shells of Sr and Sc are wide enough to take in part of the neighbours' states, so their weight in the filled states can be too high.", "The remaining notes are on the crystal's structure and ground state.", "The gap in r²SCAN+U may be too narrow, but a U on Mo or W can also open a gap in a crystal that is really a metal.", "r²SCAN+U can choose the wrong magnetic order, or give one to a crystal that really has none.", "A U can give moments to a compound with one d electron that really has none, as it does the metal SrVO₃, and VO₂, whose ions really pair."], "caution": "The crystal's structure or ground state is in some doubt; see the notes after the results.", "structure": {"cell": {"a": 9.751, "b": 5.711, "c": 5.735, "beta": 126.01}, "sites": [["Sr", "4i", 0.2494, 0, 0.7417], ["Sc", "2a", 0, 0, 0], ["Mo", "2d", 0, 0.5, 0.5], ["O", "4i", 0.263, 0, 0.2002], ["O", "8j", 0.0342, 0.2542, 0.289]], "relaxed_in": "r²SCAN+U (U = 2.7 eV on Mo)", "starting_structure": "a calculated one from the Alexandria database"}, "values": {"filled_shells": {"Sc 3d": {"electrons_per_atom": 1.3, "centre_eV": -4.05, "lower_mark_eV": -5.8, "upper_mark_eV": -2.4}, "Mo 4d": {"electrons_per_atom": 3.5, "centre_eV": -5.0, "lower_mark_eV": -6.1, "upper_mark_eV": -0.9}, "O 2p": {"electrons_per_atom": 5.1, "centre_eV": -3.53, "lower_mark_eV": -5.6, "upper_mark_eV": -2.0}}, "shares_within_0.3_eV_of_the_valence_band_top_percent": {"Mo 4d": 46, "O 2p": 43, "Sr 4d": 4, "Sc 3d": 3, "the rest": 3}, "shares_within_0.3_eV_of_the_conduction_band_bottom_percent": {"Mo 4d": 63, "O 2p": 16, "Sc 3d": 14, "Sr 4d": 4, "the rest": 3}, "shares_of_the_highest_filled_state_percent": {"O 2p": 47, "Mo 4d": 45, "Sr 4d": 4, "Sc 3d": 2, "the rest": 3}, "shares_of_the_lowest_empty_state_percent": {"Mo 4d": 63, "Sc 3d": 17, "O 2p": 14, "Sr 4d": 3, "the rest": 2}}, "ground_state": {"method": "r²SCAN+U", "program": "our DFT code", "energy_above_hull_meV_per_atom": 0, "magnetic_order": "antiferromagnetic"}, "notes_on_the_results": {"notes": ["The remaining notes are on the crystal's structure and ground state.", "In its magnetic order, a distortion strains the crystal by up to 0.3% and shifts atoms by up to 0.06 Å, which is averaged out in the structure that is given.", "The electrons with a U may settle in several states, and this is the lowest that a search found in this cell."]}, "run_times": {"this_property": ["Our DFT code, r²SCAN+U single point with density of states, 2 runs (20 atoms, 100 k-points, 700-point k-mesh for the density of states, spin-polarised): 2.5 to 4.4 min each on 16 vCPUs.", "Of these, the runs added for the analysis of the shells (methods run: r²SCAN+U) used 70 vCPU-minutes.", "Of these, the runs added for the analysis of the band edges (methods run: r²SCAN+U) used 40 vCPU-minutes.", "A calculation may also rest on runs that weren't added for it."]}}